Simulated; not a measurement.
{"formula": "Zr2TiNi3PdAs4", "space_group": "Pm", "property": "Bader charges", "method": {"name": "r²SCAN, with Bader's analysis of the density", "program": "our DFT code", "known_error": "In our tests on over 100 crystals, our DFT code's and VASP's mean charges of an element differed by 0.01 e in the median, and by about 0.3 e at most, in perchlorates, where our DFT code's match a calculation with all the electrons."}, "notes": ["Sites are numbered by element in the order of the structure's list, and are given only where an element's atoms differ by 0.05 e or more.", "A Bader charge is not an oxidation state: in a salt it's usually smaller, and in an alloy it also counts how the atoms share the space.", "Our own script averages the atoms' charges, and gives any maximum of the density on a bond between two like atoms of a non-metal or metalloid to those atoms.", "Electrons between the atoms, as in an electride, count as an atom's unless the density has a maximum there."], "structure": {"cell": {"a": 6.541, "b": 3.774, "c": 7.249, "beta": 90.39}, "sites": [["Zr", "1a", 0, 0, 0], ["Zr", "1a", 0.4913, 0, 0.1374], ["Ti", "1b", 0.5491, 0.5, 0.515], ["Ni", "1a", 0.4008, 0, 0.7614], ["Ni", "1b", 0.1864, 0.5, 0.264], ["Ni", "1b", 0.6459, 0.5, 0.8792], ["Pd", "1a", 0.8924, 0, 0.3944], ["As", "1a", 0.2746, 0, 0.4574], ["As", "1a", 0.7636, 0, 0.7091], ["As", "1b", 0.2789, 0.5, 0.924], ["As", "1b", 0.7834, 0.5, 0.1934]], "relaxed_in": "r²SCAN", "starting_structure": "a calculated one from the Open Quantum Materials Database"}, "values": {"mean_charges_e": {"Zr": 1.6, "Ti": 1.47, "Ni": -0.2, "Pd": -0.38, "As": -0.93}, "charges_of_unlike_sites_e": {"Ni1": -0.16, "Ni2": -0.21, "Ni3": -0.22, "As1": -0.86, "As2": -0.73, "As3": -1.01, "As4": -1.11}, "mean_basin_volumes_Å3": {"Zr": 13.7, "Ti": 10.7, "Ni": 13.0, "Pd": 18.9, "As": 20.7}}, "ground_state": {"method": "r²SCAN", "program": "our DFT code", "energy_above_hull_meV_per_atom": 53, "magnetic_order": "none"}, "run_times": {"this_property": ["Our DFT code, r²SCAN single point with Bader charges (11 atoms, 500 k-points): 35 s on 16 vCPUs (Intel Xeon)."]}}